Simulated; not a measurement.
{"formula": "NiFe5(PO4)6", "space_group": "P1", "property": "magnetic ground state among collinear orders", "method": {"name": "r²SCAN+U (U = 2.4 eV on Ni and 2.5 eV on Fe)", "program": "dft", "known_error": "On oxides and halides with a U in our tests, it told rightly whether a magnet has a net moment or is an antiferromagnet in 158 of 184, missed measured ordered moments by 0.3 μB on average, and gave an order to 10 of 11 that really have none. Its competing phases and elements may have used any of our builds. Put on one zero, their energies agreed within 0.13 meV per atom in nine of ten, but about one magnetic run in fifty ended in another state."}, "notes": ["The moments are spins alone, and a site's is that within a sphere whose radius is about 0.4 of its atom's shortest bond.", "A label such as Fe5 counts that element's sites, in the structure's order.", "In our tests on oxides, the gap in r²SCAN with a U missed measured ones by 0.5 eV on average, and was about as often too wide as too narrow.", "With a U, an order of the d orbitals can distort a crystal far more than it really does."], "caution": "Some of these results are doubtful; see the notes after them.", "values": {"magnetic_order": "antiferromagnetic", "kind_of_order_is_decided_in_this_method": false, "net_moment_μB_per_formula_unit": 0.0, "site_moments_μB": {"Ni": [1.95, -1.95], "Fe5": [4.09, -4.09], "Fe4": [3.96, -3.96], "Fe3": [3.95, -3.95], "Fe2": [4.1, -4.1], "Fe1": [3.96, -3.96], "O6": [0.05, -0.05], "O10": [0.04, -0.04], "O20": [0.06, -0.06], "O1": [0.23, -0.23], "O5": [0.09, -0.09], "O2": [0.13, -0.13], "O22": [0.12, -0.12], "O18": [0.11, -0.11], "O17": [0.09, -0.09], "O13": [0.09, -0.09], "O8": [0.1, -0.1], "O4": [0.08, -0.08], "O9": [0.08, -0.08], "O24": [0.1, -0.1], "O12": [0.11, -0.11], "O21": [0.08, -0.08], "O16": [0.05, -0.05], "O19": [0.12, -0.12], "O23": [0.09, -0.09], "O15": [0.12, -0.12], "O3": [0.11, -0.11], "O11": [0.12, -0.12], "O7": [0.13, -0.13]}, "list_of_orders": [{"order": "spins opposed in all of the Fe–Ni pairs at 2.85 Å, 2/3 of the Fe–Fe pairs at 2.94 Å, all at 4.17 Å, 2/3 at 4.96 Å and none at 5.01 Å (1.5 μB on Ni)", "energy_meV_per_magnetic_atom": -9.6}, {"order": "spins opposed in none of the Fe–Ni pairs at 2.85 Å, all of the Fe–Fe pairs at 2.94 Å, all at 4.17 Å, none at 4.96 Å and none at 5.01 Å (1.5 μB on Ni)", "energy_meV_per_magnetic_atom": -9.3}, {"order": "spins opposed in all of the Fe–Ni pairs at 2.85 Å, 2/3 of the Fe–Fe pairs at 2.94 Å, none at 4.17 Å, 2/3 at 4.96 Å and all at 5.01 Å (1.5 μB on Ni)", "energy_meV_per_magnetic_atom": -7.9}, {"order": "the ground state's order (spins opposed in none of the Fe–Ni pairs at 2.85 Å, 1/3 of the Fe–Fe pairs at 2.94 Å, none at 4.17 Å, 4/9 at 4.96 Å and 1/3 at 5.01 Å)", "energy_meV_per_magnetic_atom": -2.7}, {"order": "parallel spins (1.5 μB on Ni)", "energy_meV_per_magnetic_atom": 0}, {"order": "Fe opposed to Ni (spins opposed in all of the Fe–Ni pairs at 2.85 Å, none of the Fe–Fe pairs at 2.94 Å, none at 4.17 Å, none at 4.96 Å and none at 5.01 Å) (1.5 μB on Ni)", "energy_meV_per_magnetic_atom": 22}]}, "structure": {"cell": {"a": 8.306, "b": 8.315, "c": 8.346, "alpha": 61.71, "beta": 62.09, "gamma": 62.06}, "sites": [["Ni", "1a", 0, 0, 0], ["Fe", "1a", 0.2096, 0.2013, 0.217], ["Fe", "1a", 0.3586, 0.3512, 0.3573], ["Fe", "1a", 0.5028, 0.4999, 0.505], ["Fe", "1a", 0.7107, 0.7057, 0.7131], ["Fe", "1a", 0.8544, 0.8556, 0.8615], ["P", "1a", 0.1051, 0.3991, 0.8108], ["P", "1a", 0.3051, 0.897, 0.6111], ["P", "1a", 0.4038, 0.8062, 0.1086], ["P", "1a", 0.606, 0.3046, 0.9103], ["P", "1a", 0.8078, 0.1017, 0.4058], ["P", "1a", 0.906, 0.6037, 0.3116], ["O", "1a", 0.0271, 0.2478, 0.8428], ["O", "1a", 0.1021, 0.9155, 0.763], ["O", "1a", 0.1074, 0.4466, 0.2993], ["O", "1a", 0.1793, 0.3435, 0.9696], ["O", "1a", 0.2487, 0.8561, 0.0325], ["O", "1a", 0.2622, 0.4074, 0.6114], ["O", "1a", 0.2977, 0.1001, 0.4561], ["O", "1a", 0.3417, 0.7454, 0.5358], ["O", "1a", 0.369, 0.9575, 0.1836], ["O", "1a", 0.4148, 0.602, 0.2646], ["O", "1a", 0.4502, 0.2931, 0.1111], ["O", "1a", 0.4629, 0.8442, 0.6868], ["O", "1a", 0.5276, 0.3591, 0.7544], ["O", "1a", 0.6041, 0.2584, 0.4229], ["O", "1a", 0.6088, 0.788, 0.9562], ["O", "1a", 0.689, 0.4531, 0.8702], ["O", "1a", 0.7485, 0.5305, 0.3563], ["O", "1a", 0.7558, 0.1009, 0.9226], ["O", "1a", 0.792, 0.9474, 0.6108], ["O", "1a", 0.8486, 0.0336, 0.2495], ["O", "1a", 0.8643, 0.6766, 0.4667], ["O", "1a", 0.9204, 0.7574, 0.109], ["O", "1a", 0.9545, 0.602, 0.7978], ["O", "1a", 0.9623, 0.1756, 0.3678]], "relaxed_in": "r²SCAN+U (U = 2.4 eV on Ni and 2.5 eV on Fe)", "starting_structure": "a calculated one from the Materials Project"}, "ground_state": {"method": "r²SCAN+U", "program": "dft", "energy_above_hull_meV_per_atom": 71}, "notes_on_the_results": {"notes": ["By their coarse meshes of k-points, the list's energies can be several meV off.", "The crystal's relaxation began in space group R3 with 36 atoms in the primitive cell, and didn't keep that symmetry.", "The magnetic order is undecided, since the runs disagree on how the lowest states rank. One of them has a net moment of 6.0 μB per formula unit, and the values are for another. Spins are parallel out to 2.87 Å, and opposed in all of the Fe2–Fe3 pairs at 2.95 Å and in none of the Fe4–Fe5 pairs at 2.96 Å.", "This is the lowest state found from 50 collinear starts. The list's distances and energies, per Ni or Fe atom, are from rougher runs with fewer k-points, on the structure relaxed from parallel spins. With the two compared states relaxed and with the full k-points, this state lies 12.9 meV per Ni or Fe atom below parallel spins. The order that is lowest in the list ends 1.7 meV per Ni or Fe atom above this one. The list leaves out further states, from −7.8 up.", "By our own fit to the orders' energies, the couplings compete. So a non-collinear order, which this search leaves out, may be lower on the undistorted crystal, although this order's distortion can make up for that.", "This order ends lower than in the list, after a relaxation that shifts atoms by up to 0.13 Å.", "The electrons with a U may settle in several states, and this is the lowest that a search found in this cell. The orbitals with a U have less symmetry than the starting structure, and the atoms were free to follow."]}}